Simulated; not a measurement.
{"material": "Sc(0001) on KBr(110) (rock salt structure)", "family": "metal films on oxides and halides", "design": {"metal": "Sc(0001)", "substrate": "KBr(110)"}, "interface": "Sc(0001) on KBr(110) (rock salt structure)", "metal_structure": "hcp", "model": "A clean film on a clean face, at 0 K. It is strained to a common cell with at least six of its atoms to a layer, and never to a smaller one or a multiple of that, even where the two lattices match, so it usually meets the face at many different sites. The work of adhesion is the work to part them, or twice the metal's surface energy if that is less. The contact angle follows from it by the Young–Dupré equation.", "method": "r²SCAN+rVV10 with PAW at 450 eV, in the DFT code. The learned potential PET-MAD searched for the face's reconstruction and the film's placing, and DFT relaxed the lowest that it found, with the ceramic's lower half held and the film's outer layers rigid. There is no dipole correction. Each material's crystal and surface energy, and an insulator's band edges, were calculated once beforehand, and aren't among this design's timed runs.", "check_against_measurements": {"summary": "The work of adhesion was compared with published wetting, mostly read at second hand (Harding 1970, Ogino 1973, Li 1992, Gladkikh 2015, and others). Nearly all is of liquid drops, whose works were divided by 0.78, the median ratio of the liquids' measured tensions to the calculated surface energies. On 46 pairs, changes were 0.73 J/m² off, against 0.84 for predicting none, but changes of substrate alone were no better than predicting none, and Fe, Co and Ni on silica came out about 1 J/m² too low. So the least change is supported only for a change of metal. A single contact angle, fitted to all pairs, does better, at 0.60. Pairs that reacted in the laboratory were left out, though some are allowed here, such as Ti on MgO. The angle was not scored, and the height and the barrier are unchecked. Three pairs that were found later, on Y₂O₃ and BaTiO₃, were missed by 0.4 to 0.6 J/m², and leave those figures nearly as they are. Only 16 of the listed crystals were compared, so the rest are unchecked, as are films of Sb, Bi and compounds.", "properties": {"work of adhesion": {"bar": "missed, with an error in a change of 0.73 J/m² where at most 0.45 was allowed, and 73% of signs right where 80% were needed", "least_change_taken_as_resolved": "0.8 J/m²"}}, "failed": {"a work of adhesion's change between two substrates": "an error in a change of 0.68 J/m², against a bar of 0.45 and 0.60 for predicting no change"}}, "known_limit": "The work to part is the strained film's, while the metal's surface energy is the unstrained one. The contact angle, the cap on the work of adhesion and any interface energy therefore mix the two, and may be biased where the strain changes the film's area by over 5%, as it does in this cell. The size of that bias wasn't calculated.", "warnings": ["To fit the cell, the film is strained by over 7% in one direction, far more than a thick film would hold. The work to part is that strained film's, while the metal's surface energy, which sets the contact angle and caps the work of adhesion, is the unstrained one.", "A barrier below about 1 eV may be no barrier at all, since r²SCAN's Fermi level stops near its own conduction edge, which lies up to 0.8 eV below HSE06's."], "work_of_adhesion_J_per_m2": 0.56, "work_to_part_J_per_m2": 0.56, "work_to_part_before_sides_relax_J_per_m2": 0.69, "work_to_part_by_PET_MAD_J_per_m2": 0.55, "given_back_as_sides_relax_J_per_m2": {"film": 0.03, "ceramic": 0.09}, "contact_angle_degrees": 129, "metal_surface_energy_J_per_m2": 1.5, "ceramic_surface_energy_mean_of_both_faces_J_per_m2": 0.32, "first_layer_above_highest_ceramic_atom_angstrom": 2.45, "first_layer_to_nearest_ceramic_atom": {"Sc–Br": {"least_angstrom": 2.83, "mean_angstrom": 3.62, "film_atoms": 12, "film_atoms_near_the_least": 7, "near_means_within_angstrom": 0.35}, "Sc–K": {"least_angstrom": 3.6, "mean_angstrom": 4.05, "film_atoms": 12, "film_atoms_near_the_least": 6, "near_means_within_angstrom": 0.35}}, "in_the_top_angstrom_of_a_cell_of_the_bare_face": "1 Br and 1 K", "area_angstrom2": 120.9, "film_principal_strains": [0.0721, -0.0152], "angle_as_laid_between_film_shortest_in_plane_bond_and_face_shortest_repeat_degrees": 27.9, "k_mesh": [4, 2, 1], "electron_barrier_with_HSE06_edges_eV": 0.74, "ceramic_HSE06_gap_on_its_mesh_eV": 5.69, "barrier_range_over_the_middle_atoms_eV": 1.16, "barrier_definition": "The bulk's HSE06 conduction edge, lined up on the electrostatic potential at the slab's middle atoms, less the slab's r²SCAN+rVV10 Fermi level. The range is the span of those atoms' line-ups. That span is between single sites of a thin, relaxed slab, and isn't the mean's error. In 173 test designs the innermost atoms alone moved the mean by at most about 0.25 eV.", "bulk_HSE06_and_r2SCAN_edges_seconds_on_16_CPUs": 6, "crystals": ["KBr is indexed in Fm-3m, with a = 6.537 Å, as DFT relaxed it. It started from the Crystallography Open Database's entry 9008650, which PET-MAD relaxed first."], "structure_relaxed_by_PET_MAD": {"cell_angstrom": [[0.0, 6.537, 0.0], [-18.488, 0.0, 0.0], [0.0, 0.0, 28.784]], "elements": ["Br", "Br", "Br", "Br", "K", "K", "K", "K", "Br", "Br", "Br", "Br", "K", "K", "K", "K", "Br", "Br", "Br", "Br", "K", "K", "K", "K", "Br", "Br", "Br", "Br", "K", "K", "K", "K", "Sc", "Sc", "Sc", "Sc", "Sc", "Sc", "Sc", "Sc", "Sc", "Sc", "Sc", "Sc", "Sc", "Sc", "Sc", "Sc", "Sc", "Sc", "Sc", "Sc", "Sc", "Sc", "Sc", "Sc", "Sc", "Sc", "Sc", "Sc", "Sc", "Sc", "Sc", "Sc", "Sc", "Sc", "Sc", "Sc", "Sc", "Sc", "Sc", "Sc", "Sc", "Sc", "Sc", "Sc", "Sc", "Sc", "Sc", "Sc"], "positions_angstrom": [[-13.862, 3.266, 5.5], [-9.24, 3.266, 5.5], [-4.618, 3.266, 5.5], [-18.484, 3.266, 5.5], [-13.869, 6.532, 5.529], [-9.247, 6.532, 5.529], [-4.625, 6.532, 5.529], [-0.003, 6.532, 5.529], [-11.555, 0.0, 7.754], [-6.933, 0.0, 7.754], [-2.311, 0.0, 7.754], [-16.177, 0.0, 7.754], [-11.555, 3.268, 7.754], [-6.933, 3.268, 7.754], [-2.311, 3.268, 7.754], [-16.177, 3.268, 7.754], [-13.881, 3.243, 10.126], [-9.211, 3.236, 10.106], [-4.626, 3.301, 10.181], [-0.027, 3.285, 10.108], [-13.847, -0.031, 10.184], [-9.284, -0.027, 10.068], [-4.609, 0.039, 10.106], [0.074, 0.02, 10.09], [-11.314, 6.38, 12.695], [-6.578, 6.691, 13.366], [-2.318, 6.694, 13.392], [-16.244, 6.542, 12.618], [-11.547, 3.102, 12.324], [-6.986, 3.375, 12.38], [-2.245, 3.39, 12.376], [-16.198, 3.266, 12.379], [-4.399, 0.192, 15.507], [-4.442, 3.451, 15.824], [-7.498, 1.828, 15.661], [-10.625, 0.215, 15.427], [-7.447, 5.085, 15.656], [-10.493, 3.452, 15.78], [-13.667, 1.893, 15.724], [-16.666, 0.202, 15.398], [-13.652, 5.051, 15.673], [-16.86, 3.456, 15.847], [-19.811, 1.844, 15.632], [-19.828, 5.058, 15.629], [-3.271, 1.797, 18.1], [-3.275, 5.121, 18.098], [-6.402, 3.46, 18.162], [-9.447, 1.81, 18.119], [-6.313, 0.193, 18.089], [-9.436, 5.124, 18.097], [-12.532, 3.472, 18.161], [-15.608, 1.81, 18.126], [-12.486, 0.194, 18.075], [-15.59, 5.114, 18.104], [-18.74, 3.458, 18.19], [-18.642, 0.189, 18.024], [-4.365, 0.202, 20.692], [-4.365, 3.47, 20.692], [-7.447, 1.836, 20.692], [-10.528, 0.202, 20.692], [-7.447, 5.104, 20.692], [-10.528, 3.47, 20.692], [-13.61, 1.836, 20.692], [-16.691, 0.202, 20.692], [-13.61, 5.104, 20.692], [-16.691, 3.47, 20.692], [-19.772, 1.836, 20.692], [-19.772, 5.104, 20.692], [-3.338, 1.836, 23.284], [-3.338, 5.104, 23.284], [-6.42, 3.47, 23.284], [-9.501, 1.836, 23.284], [-6.42, 0.202, 23.284], [-9.501, 5.104, 23.284], [-12.582, 3.47, 23.284], [-15.664, 1.836, 23.284], [-12.582, 0.202, 23.284], [-15.664, 5.104, 23.284], [-18.745, 3.47, 23.284], [-18.745, 0.202, 23.284]]}, "structure_relaxed_by_DFT": {"cell_angstrom": [[0.0, 6.537, 0.0], [-18.488, 0.0, 0.0], [0.0, 0.0, 28.784]], "elements": ["Br", "Br", "Br", "Br", "K", "K", "K", "K", "Br", "Br", "Br", "Br", "K", "K", "K", "K", "Br", "Br", "Br", "Br", "K", "K", "K", "K", "Br", "Br", "Br", "Br", "K", "K", "K", "K", "Sc", "Sc", "Sc", "Sc", "Sc", "Sc", "Sc", "Sc", "Sc", "Sc", "Sc", "Sc", "Sc", "Sc", "Sc", "Sc", "Sc", "Sc", "Sc", "Sc", "Sc", "Sc", "Sc", "Sc", "Sc", "Sc", "Sc", "Sc", "Sc", "Sc", "Sc", "Sc", "Sc", "Sc", "Sc", "Sc", "Sc", "Sc", "Sc", "Sc", "Sc", "Sc", "Sc", "Sc", "Sc", "Sc", "Sc", "Sc"], "positions_angstrom": [[-13.862, 3.266, 5.5], [-9.24, 3.266, 5.5], [-4.618, 3.266, 5.5], [-18.484, 3.266, 5.5], [-13.869, 6.532, 5.529], [-9.247, 6.532, 5.529], [-4.625, 6.532, 5.529], [-0.003, 6.532, 5.529], [-11.555, 0.0, 7.754], [-6.933, 0.0, 7.754], [-2.311, 0.0, 7.754], [-16.177, 0.0, 7.754], [-11.555, 3.268, 7.754], [-6.933, 3.268, 7.754], [-2.311, 3.268, 7.754], [-16.177, 3.268, 7.754], [-13.856, 3.286, 10.064], [-9.215, 3.289, 10.051], [-4.625, 3.315, 10.084], [-0.029, 3.308, 10.071], [-13.842, 0.023, 10.21], [-9.262, 0.024, 10.154], [-4.607, 0.051, 10.253], [0.033, 0.042, 10.181], [-11.438, 6.579, 12.587], [-6.577, 6.622, 13.167], [-2.312, 6.644, 13.16], [-16.203, 6.608, 12.543], [-11.542, 3.31, 12.324], [-6.944, 3.342, 12.314], [-2.323, 3.364, 12.32], [-16.159, 3.335, 12.336], [-4.388, 0.185, 15.411], [-4.425, 3.432, 15.848], [-7.486, 1.815, 15.636], [-10.614, 0.187, 15.34], [-7.463, 5.061, 15.598], [-10.482, 3.434, 15.838], [-13.672, 1.897, 15.696], [-16.667, 0.173, 15.334], [-13.661, 5.0, 15.652], [-16.829, 3.436, 15.873], [-19.833, 1.842, 15.61], [-19.837, 5.046, 15.58], [-3.211, 1.783, 18.077], [-3.212, 5.116, 18.061], [-6.398, 3.45, 18.145], [-9.383, 1.793, 18.097], [-6.254, 0.18, 18.005], [-9.369, 5.11, 18.071], [-12.495, 3.456, 18.155], [-15.547, 1.804, 18.101], [-12.43, 0.184, 17.971], [-15.53, 5.092, 18.074], [-18.728, 3.452, 18.172], [-18.574, 0.181, 17.936], [-4.402, 0.188, 20.634], [-4.402, 3.456, 20.634], [-7.483, 1.822, 20.634], [-10.564, 0.188, 20.634], [-7.483, 5.09, 20.634], [-10.564, 3.456, 20.634], [-13.646, 1.822, 20.634], [-16.727, 0.188, 20.634], [-13.646, 5.09, 20.634], [-16.727, 3.456, 20.634], [-19.808, 1.822, 20.634], [-19.808, 5.09, 20.634], [-3.374, 1.822, 23.226], [-3.374, 5.09, 23.226], [-6.456, 3.456, 23.226], [-9.537, 1.822, 23.226], [-6.456, 0.188, 23.226], [-9.537, 5.09, 23.226], [-12.619, 3.456, 23.226], [-15.7, 1.822, 23.226], [-12.619, 0.188, 23.226], [-15.7, 5.09, 23.226], [-18.781, 3.456, 23.226], [-18.781, 0.188, 23.226]]}, "notes_on_the_results": {"warnings": ["The ceramic's top, from which the height is taken, is at its highest Br, and 0.78 Å above the bare face's. Of the atoms in its outer 1 Å, 4 of 4 Br have risen by 0.16 to 0.79 Å. The rest have kept their heights within 0.1 Å."]}, "run_times": ["search of a film's placings with PET-MAD (80 atoms): 63 s on 16 vCPUs (AMD EPYC).", "r²SCAN+rVV10 relaxation of a slab, 5 runs (32 to 80 atoms): 21 to 238 s each on 16 vCPUs (AMD EPYC).", "r²SCAN+rVV10 levels of a slab (80 atoms): 67 s on 16 vCPUs (AMD EPYC)."]}